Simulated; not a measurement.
{"formula": "Ta2V3Al", "space_group": "R-3m", "property": "orbital make-up of the electronic states", "method": {"name": "r²SCAN, with Löwdin's projections of the states", "program": "our DFT code", "known_error": "In our tests on 61 crystals, our DFT code and VASP agreed within 0.05 eV on a centre and 1 point on a share nine times in ten, but another choice of orbitals often changes a share by 10 to 60% of itself, and typically moves a centre by 0.1 eV, or by 0.3 for an early metal's d and 0.7 for a metal's p."}, "notes": ["Our DFT code projects the states on free atoms' orbitals, made orthogonal by Löwdin's method, and our own script averages over energy, so counts and shares are approximate.", "A shell's centre is the mean energy of the middle 80% of its filled states, over all its element's atoms, and its marks are the means around their 10% and 90% points. Its count includes its share of the bonds, so a formally empty shell has one too.", "Energies are from the Fermi level, and states are counted down to −17 eV. A shell may have gaps between its marks, so its centre is a mean and needn't be a level. Weight in a distant band can pull a mark far out, and the centre too.", "Densities of states are of both spins, and are converged to about 5%, except beside narrow peaks and in dips. Those at the Fermi level are averaged over about 0.1 eV, so beside a steep edge they take in its tail.", "The rest of the states lies in shells that aren't named, such as most elements' outer s, or in no orbital, as between the atoms. Most metals' empty p shells aren't projected on, so their neighbours' counts and shares take in part of that weight.", "These states are calculated without spin–orbit coupling, which would split Ta 5d."], "values": {"filled_shells": {"Ta 5d": {"electrons_per_atom": 4.1, "centre_eV": -1.6, "lower_mark_eV": -3.9, "upper_mark_eV": -0.3}, "V 3d": {"electrons_per_atom": 4.0, "centre_eV": -1.38, "lower_mark_eV": -3.2, "upper_mark_eV": -0.3}, "Al 3p": {"electrons_per_atom": 2.5, "centre_eV": -2.84, "lower_mark_eV": -4.9, "upper_mark_eV": -1.0}}, "states_at_the_fermi_level_per_eV_per_atom": 0.94, "mean_states_per_eV_per_atom_in_ranges_from_the_fermi_level": {"−1.5 to 0 eV": 1.46, "−0.3 to 0 eV": 1.27, "0 to 0.3 eV": 0.76, "0 to 1.5 eV": 0.59}, "shares_at_the_fermi_level_percent": {"V 3d": 61, "Ta 5d": 26, "Al 3p": 2, "the rest": 10}, "states_at_the_fermi_level_per_eV_per_atom_of_its_element": {"Ta 5d": 0.73, "V 3d": 1.15, "Al 3p": 0.14}}, "structure": {"cell": {"a": 4.903, "c": 13.012}, "sites": [["Ta", "6c", 0, 0, 0.3749], ["V", "9d", 0.5, 0, 0.5], ["Al", "3a", 0, 0, 0]], "relaxed_in": "r²SCAN", "starting_structure": "a calculated one from the Alexandria database"}, "ground_state": {"method": "r²SCAN", "program": "our DFT code", "energy_above_hull_meV_per_atom": 52, "magnetic_order": "none"}, "notes_on_the_results": {"notes": ["Within 1.5 eV of the Fermi level the density of states, per eV and atom and averaged over about 0.1 eV, is highest (2.02) at the lower end of that range. Within 1.5 eV of the Fermi level it is lowest (0.29) at +0.95 eV."]}, "run_times": {"this_property": ["Our DFT code, r²SCAN single point with density of states (6 atoms, 9×9×9 k-mesh, 16×16×16 k-mesh for the density of states): 11 s on 16 vCPUs (AMD EPYC)."]}}